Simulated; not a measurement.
{"formula": "Ti2Ag", "space_group": "I4/mmm", "property": "relaxed structure and ground state", "method": {"name": "MS2", "program": "VASP 6.6.1", "in_general": "The crystal is relaxed with density functional theory in VASP, a plane-wave PAW code, using MS2, a meta-GGA functional, with spin. DFT starts from a learned potential's guess (PET-MAD or PET-OMat) where that lies near the starting structure, and from the starting structure too where the guess goes far. A few collinear magnetic orders are tried wherever a moment survives, and the relaxation keeps the starting symmetry unless such an order lowers it. All this is at 0 K, for perfectly ordered crystals, without zero-point energy, spin–orbit coupling, a Hubbard U or long-range dispersion forces. VASP gives the energies, forces and stresses, and our own optimiser moves the atoms and the cell, with the stress corrected for the finite cutoff. In our tests, runs on one structure settled in states up to 0.17 eV per atom apart, and volumes were up to 8% too small."}, "values": {"volume_Å3_per_atom": 16.91, "density_g_per_cm3": 6.67, "formation_energy_eV_per_atom": -0.082, "band_gap_eV": 0.0, "magnetic_order": "none"}, "structure": {"cell": {"a": 2.949, "c": 11.664}, "sites": [["Ti", "4e", 0, 0, 0.3295], ["Ag", "2a", 0, 0, 0]], "relaxed_in": "MS2", "starting_structure": "a calculated one from the Materials Project", "before_relaxation": {"space_group": "I4/mmm", "cell": {"a": 2.945, "c": 11.824}, "sites": [["Ti", "4e", 0, 0, 0.3285], ["Ag", "2a", 0, 0, 0]]}}, "notes_on_the_results": {"notes": ["Relaxed Ti₂Ag: space group I4/mmm, 3 atoms in the primitive cell, 16.91 Å³ per atom, 6.67 g/cm³", "Neighbours: Ti has 8 Ti (4 at 2.79 and 4 at 2.95 Å) and 4 Ag at 2.88 Å [cuboctahedron]. Ag has 8 Ti at 2.88 Å and 4 Ag at 2.95 Å [cuboctahedron].", "Formation energy: −0.082 eV per atom, from hcp Ti (space group P6_3/mmc) and fcc Ag (space group Fm-3m).", "Magnetism: no moments. No lower state came from starting with parallel spins.", "Band gap (MS2): none, so it is a metal. The density of states at the Fermi level, averaged over about 0.1 eV, is 0.48 per eV per atom."]}, "run_times": {"this_calculation": ["VASP, MS2 single point, 3 runs (3 atoms, light settings): from 40 s (512 k-points) to 86 s (512 k-points, spin-polarised) on 4 vCPUs (AMD EPYC), summing to 2.9 min.", "The learned potential PET-OMat, finite-difference Hessian to precondition DFT's relaxation, 2 runs (3 atoms): 7 to 13 s each on 4 vCPUs (Intel Xeon).", "VASP, MS2 relaxation (3 atoms, 400 k-points, 3 steps): 2.5 min on 4 vCPUs (AMD EPYC).", "VASP, MS2 relaxation (3 atoms, 2,352 k-points, 4 steps): 4.3 min on 16 vCPUs (AMD EPYC).", "VASP, MS2 single point with band energies (3 atoms, 1,125 k-points, bands at 184 k-points): 5.2 min on 4 vCPUs (AMD EPYC).", "Together these used 1.9 vCPU-hours."]}}